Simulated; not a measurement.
{"formula": "Tl2SrNpF8", "space_group": "Pmmm", "property": "orbital make-up of the electronic states", "method": {"name": "r²SCAN+U (U = 1 eV on Np), with Löwdin's projections of the states", "program": "dft", "known_error": "We haven't tested it with a U on an f shell, and without a U another choice of orbitals often changes a share by 10 to 60% of itself, and typically moves a centre by 0.1 eV, or by 0.3 for an early metal's d and 0.7 for a metal's p."}, "notes": ["The DFT code projects the states on free atoms' orbitals, made orthogonal by Löwdin's method, and our own script averages over energy, so counts and shares are approximate.", "A shell's centre is the mean energy of the middle 80% of its filled states, over all its element's atoms, and its marks are the means around their 10% and 90% points. Its count includes its share of the bonds, so a formally empty shell has one too.", "What a shell has below the lowest energy that is counted, as in the 2s bands of N, O and F, is left out, so its count can be short.", "Energies are from the valence-band top, and states are counted down to −12 eV, or −17 for Tl 6s. A shell may have gaps between its marks, so its centre is a mean and needn't be a level. Weight in a distant band can pull a mark far out, and the centre too.", "The U lowers the filled states of the shell that it acts on and raises the empty ones, so these figures depend on its size.", "In reality the 5f states of Np are much changed by spin–orbit coupling and by correlation, which are left out, so their figures are only a rough guide.", "The shares of the highest filled and the lowest empty state are means over any states that are degenerate with them. Those within 0.3 eV can differ, since a flatter band nearby can outweigh that state.", "The rest of the states lies in shells that aren't named, such as most elements' outer s, or in no orbital, as between the atoms. Most metals' empty p shells aren't projected on, so their neighbours' counts and shares take in part of that weight.", "The empty d shell of Sr is projected on for the shares, and not for the counts.", "The d shells of Sr and Np are wide enough to take in part of the neighbours' states, so their weight in the filled states can be too high.", "These states are calculated without spin–orbit coupling, which would split Tl 6p.", "The remaining notes are on the crystal's structure and ground state.", "The ground state's moments on neptunium are the spins alone, without the orbital moments that spin–orbit coupling brings. The real moments on neptunium, and their order, may be quite different, or they may vanish.", "r²SCAN+U can choose the wrong magnetic order, or give one to a crystal that really has none."], "caution": "The crystal's structure or ground state is in some doubt; see the notes after the results.", "structure": {"cell": {"a": 4.005, "b": 6.617, "c": 8.12}, "sites": [["Tl", "2q", 0, 0, 0.2379], ["Sr", "1f", 0.5, 0.5, 0], ["Np", "1h", 0.5, 0.5, 0.5], ["F", "2m", 0, 0.2789, 0], ["F", "2n", 0, 0.3149, 0.5], ["F", "4v", 0.5, 0.303, 0.2787]], "relaxed_in": "r²SCAN+U (U = 1 eV on Np)", "starting_structure": "a calculated one from the Alexandria database"}, "values": {"filled_shells": {"Tl 6s": {"electrons_per_atom": 1.9, "centre_eV": -2.31, "lower_mark_eV": -5.0, "upper_mark_eV": -0.6}, "Tl 6p": {"electrons_per_atom": 0.4, "centre_eV": -3.5, "lower_mark_eV": -5.0, "upper_mark_eV": -1.3}, "Np 6d": {"electrons_per_atom": 1.1, "centre_eV": -4.76, "lower_mark_eV": -5.3, "upper_mark_eV": -3.7}, "Np 5f": {"electrons_per_atom": 3.6, "centre_eV": -1.0, "lower_mark_eV": -4.0, "upper_mark_eV": -0.2}, "F 2p": {"electrons_per_atom": 5.6, "centre_eV": -3.36, "lower_mark_eV": -4.9, "upper_mark_eV": -2.0}}, "shares_within_0.3_eV_of_the_valence_band_top_percent": {"Np 5f": 65, "F 2p": 21, "Tl 6s": 12, "Tl 6p": 1, "the rest": 1}, "shares_within_0.3_eV_of_the_conduction_band_bottom_percent": {"Np 5f": 93, "F 2p": 6, "the rest": 1}, "shares_of_the_highest_filled_state_percent": {"Np 5f": 51, "F 2p": 24, "Tl 6s": 24, "the rest": 1}, "shares_of_the_lowest_empty_state_percent": {"Np 5f": 92, "F 2p": 6, "the rest": 1}, "other_spins_edge_below_the_valence_band_top_eV": 0.44, "other_spins_edge_above_the_conduction_band_bottom_eV": 0.9, "top_and_bottom_have_opposite_spins": false}, "ground_state": {"method": "r²SCAN+U", "program": "dft", "energy_above_hull_meV_per_atom": 24, "magnetic_order": "ferromagnetic", "kind_of_order_is_decided_in_this_method": false}, "notes_on_the_results": {"notes": ["The remaining notes are on the crystal's structure and ground state.", "The magnetic order is undecided, since the lowest states are too close to rank with confidence.", "The gap depends on the order: in r²SCAN+U and on the same k-points, another state, with opposed spins and no net moment, has a gap that is 0.11 eV wider.", "The electrons with a U may settle in several states, and this is the lowest that a search found in this cell."]}, "run_times": {"this_property": ["r²SCAN+U single point with density of states, 2 runs (12 atoms, 72 k-points, 882-point k-mesh for the density of states, spin-polarised): 47 to 51 s each on 16 vCPUs (Intel Xeon).", "Of these, the runs added for the analysis of the shells (methods run: r²SCAN+U) used 14 vCPU-minutes.", "Of these, the runs added for the analysis of the band edges (methods run: r²SCAN+U) used 13 vCPU-minutes.", "A calculation may also rest on runs that weren't added for it."]}}